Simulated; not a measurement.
{"formula": "Ba3SrBr8", "space_group": "I4/mmm", "property": "effective masses", "method": {"name": "r²SCAN+rVV10 without spin–orbit coupling or phonons, as the bare bands' conductivity masses, averaged over each edge's carriers at 300 K", "program": "The DFT code and BoltzTraP2 26.3.1", "known_error": "In our tests against HSE06 with spin–orbit coupling, r²SCAN's mean masses were 8% off for the electrons of 12 semiconductors and 13% off for the holes of nine, which were mostly too light."}, "notes": ["A carrier's mass is the harmonic mean over directions.", "The distance to the next band is the least at one k-point, among the states within 0.1 eV of the edge.", "Coordinates of k are in the reciprocal axes of the conventional cell.", "The remaining notes are on the crystal's structure and ground state.", "The gap of a halide in r²SCAN+rVV10 is typically 25 to 35% too narrow, by our tests."], "structure": {"cell": {"a": 7.589, "c": 15.17}, "sites": [["Ba", "2a", 0, 0, 0], ["Ba", "4d", 0, 0.5, 0.25], ["Sr", "2b", 0, 0, 0.5], ["Br", "16m", 0.245, 0.245, 0.3773]], "relaxed_in": "r²SCAN+rVV10", "starting_structure": "a calculated one from the Alexandria database"}, "values": {"electron_mass_mₑ": 0.71, "electron_masses_by_direction_mₑ": {"in the ab plane": 0.68, "along c": 0.77}, "electron_density_of_states_mass_mₑ": 0.71, "effective_density_of_conduction_states_at_300_K_per_cm3": 1.5e+19, "conduction_bottom_at": "zone-boundary point k = (0, 0, 1)", "distance_to_the_next_conduction_band_eV": 0.29, "hole_mass_mₑ": 1.0, "hole_masses_by_direction_mₑ": {"in the ab plane": 1.0, "along c": 0.96}, "hole_density_of_states_mass_mₑ": 3.3, "effective_density_of_valence_states_at_300_K_per_cm3": 1.5e+20, "valence_top_at": "Γ", "distance_to_the_next_valence_band_eV": 0.0}, "ground_state": {"method": "r²SCAN+rVV10", "program": "dft", "energy_above_hull_meV_per_atom": 30, "magnetic_order": "none"}, "notes_on_the_results": {"notes": ["The valence band comes within 0.02 eV of its top at the zone-boundary point k = (0, 0, 1) too."]}, "run_times": {"this_property": ["r²SCAN+rVV10 single point with band energies (12 atoms, 3×3×3 k-mesh, bands at 20 k-points): 18 s on 4 vCPUs (Intel Xeon).", "r²SCAN+rVV10 single point with band energies, 5 runs (12 atoms, 3×3×3 k-mesh): from 16 s (bands at 247 k-points) to 26 s (bands at 320 k-points) on 16 vCPUs (Intel Xeon), summing to 1.8 min.", "BoltzTraP2, band interpolation and Boltzmann transport (12 atoms, 12 bands, 620 irreducible k-points): 13 s on 4 vCPUs (AMD EPYC).", "Together these used 30 vCPU-minutes."]}}